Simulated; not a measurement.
{"formula": "KFeAlH6", "space_group": "P312", "property": "relaxed structure and formation energy", "method": {"name": "r²SCAN", "program": "dft", "known_error": "On compounds other than oxides and halides in our tests, it missed measured formation enthalpies by 0.06 eV per atom and volumes by 1.6% on average. Its competing phases and elements may have used any of our builds. Put on one zero, their energies agreed within 0.13 meV per atom in nine of ten, but about one magnetic run in fifty ended in another state."}, "notes": ["A learned potential took the relaxation's first steps, and DFT finished it. No distortion of lower symmetry was looked for, except any that an order of spins or orbitals brings, so the crystal may be unstable against one.", "The hull is built from a list of measured and predicted phases of these elements, in the same method. Most of those were relaxed by a learned potential and then loosely by DFT, which in a few left the potential's cell as it was.", "In our tests the cohesive energies of 22 transition metals missed by 0.4 eV per atom on average, and a compound carries its elements' errors in proportion.", "The formation energy leaves out zero-point energy, which matters with so much hydrogen.", "Our list of phases has no other structure of this formula, so none was compared.", "The gap in r²SCAN is typically 20 to 30% too narrow, by our tests."], "structure": {"cell": {"a": 4.295, "c": 5.839}, "sites": [["K", "1a", 0, 0, 0], ["Fe", "1d", "1/3", "2/3", 0.5], ["Al", "1f", "2/3", "1/3", 0.5], ["H", "6l", 0.0391, 0.3821, 0.3328]], "relaxed_in": "r²SCAN", "before_relaxation": {"source": "a calculated one from the Alexandria database", "space_group": "P312", "cell": {"a": 4.289, "c": 5.867}, "sites": [["K", "1a", 0, 0, 0], ["Fe", "1d", "1/3", "2/3", 0.5], ["Al", "1f", "2/3", "1/3", 0.5], ["H", "6l", 0.0442, 0.3803, 0.3312]]}}, "values": {"formation_energy_eV_per_atom": -0.225, "energy_above_hull_meV_per_atom": 0, "cohesive_energy_eV_per_atom": 2.79, "band_gap_eV": 1.77, "gap_is_direct": false, "least_direct_gap_eV": 1.78, "density_g_per_cm3": 2.28, "volume_Å3_per_atom": 10.36, "magnetic_order": "none", "dimensions_of_bonding": 3, "is_polar": false, "nearest_neighbours_Å": {"Fe–H": 1.58, "Al–H": 1.79, "K–H": 2.49}, "neighbours": {"K": "6 H at 2.49 Å", "Fe": "6 H at 1.58 Å and 3 Al at 2.48 Å [FeH₆ octahedron, angles 86 to 96°]", "Al": "6 H at 1.79 Å and 3 Fe at 2.48 Å [AlH₆ octahedron, angles 79 to 96°]", "H": "1 Fe at 1.58 Å, 1 Al at 1.79 Å and 1 K at 2.49 Å"}, "shortest_distances_of_other_pairs_Å": {"K–Fe": 3.83, "K–Al": 3.83}, "lowest_mixture_of_other_formulas": [{"formula": "KAlH4", "space_group": "Pnma", "share_of_atoms": 0.4, "formation_energy_eV_per_atom": -0.274, "structure_is_from": "the Materials Project"}, {"formula": "H2", "share_of_atoms": 0.289}, {"formula": "K2AlH5", "space_group": "P4/mmm", "share_of_atoms": 0.178, "formation_energy_eV_per_atom": -0.317, "structure_is_by_analogy": true}, {"formula": "Fe5Al", "space_group": "C2/m", "share_of_atoms": 0.133, "formation_energy_eV_per_atom": -0.138, "structure_is_by_analogy": true}], "energy_above_that_mixture_meV_per_atom": -41}, "notes_on_the_results": {"notes": ["Through its 6 H, Fe shares edges with 3 Al. Through its 6 H, Al shares edges with 3 Fe. That count leaves out K.", "The formation energy is relative to bcc K, ferromagnetic bcc Fe, fcc Al and H₂ molecules.", "The relaxed crystal is itself among the listed phases, one from Alexandria.", "No moments survive from a start with parallel spins.", "The band gap is indirect, from a point near k = (0.33, 0.33, 0.13) to a point near k = (0.33, 0.33, 0.42). The least direct gap lies at a point near k = (0.33, 0.33, 0.4). Here k is in the reciprocal axes of the conventional cell."]}, "run_times": {"relaxation_and_ground_state": ["The learned potential PET-OMat, first guess at the structure, which DFT may not use (9 atoms): 9 s on 4 vCPUs (Intel Xeon).", "r²SCAN single point, 2 runs (9 atoms): 6 s (375 k-points) and 13 s (108 k-points, spin-polarised) on 4 vCPUs (Intel Xeon).", "r²SCAN relaxation (9 atoms, 108 k-points, 6 steps): 8 s on 4 vCPUs (Intel Xeon Platinum 8488C).", "r²SCAN single point with band energies, 3 runs (9 atoms, 108 k-points): from 4 s (bands at 36 k-points) to 5 s (bands at 43 k-points) on 4 vCPUs (AMD EPYC 9R45), summing to 14 s.", "Together these used 3.3 vCPU-minutes."]}}